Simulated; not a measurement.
{"material": "amorphous SiO₂/largely crystalline HfO₂ with an oxide layer of 50% La and 50% Nb, at 10.9×10¹⁴ cations/cm²", "family": "thinner and thicker dipole layers between amorphous silica and largely crystalline hafnia", "design": {"dopant": "La", "codopant": "Nb", "share": 50, "cations": 12}, "added_cations_1e14_per_cm2": {"La": 5.44, "Nb": 5.44}, "method": "Learned potentials made this structure. NEP89 quenched the two films, and PET-MAD relaxed them, and then, with every mass set to 25 u, melted the middle of the stack at 5000 K, held it at 3200 K for 4.5 ps, cooled it to 1400 K in 9 ps and then to 100 K, and relaxed it. r²SCAN at 500 eV (PAW, Γ point, dipole correction) then relaxed it for up to 12 steps, towards 0.12 eV/Å. Atoms tagged 0 stayed where the potentials put them, and those tagged 2 moved as one body. The undoped stacks' and crystalline oxides' values were calculated beforehand in the DFT code, with the same PAW files. A threshold shift is the vacuum step of a blank, which is the same stack with a layer of HfO₂, less this stack's. The blank's layer has as many cations as this one. What HSE06 adds to the blank is taken from a blank with eight. No cell was tested for whether bonds still join the silica to the hafnia.", "check_against_measurements": "At this dose the method failed its check. With La, Al and Y, mean shifts from the blank were 0.37 V off, where predicting no shift gives 0.29, though the three came out in the measured order. From the stack with no layer, which wasn't the check's zero, they were 0.20 V off. The measured values were interpolated or scaled from other doses, and the other elements and quantities are unchecked at this one. Measured with La alone, in other stacks: −55 mV for each 10¹⁴/cm² (Suarez-Segovia et al., IEEE Electron Device Letters), and −0.35 V from a cap of unknown dose (Sato et al., VLSI Symposium 2008). No measured shift was compared for Nb.", "limits": "There is no silicon channel, gate metal or fixed charge, and the layer was put at the interface by hand. The potentials have no explicit long-range electrostatics. PET-MAD's energies favour large dipoles more than r²SCAN's do, so it probably exaggerates differences between layers. The slab's free faces can set its gap. The melt's height is fixed by an assumed volume for each oxide, which the added thickness mostly repeats.", "note": "This is one small glass. Its step scatters from glass to glass by 0.6 to 1.2 V, depending on the layer, so only the mean of many is a prediction. A state's shares are as the DFT code divides it among the atoms, and another division would give other shares.", "zero_of_the_shifts": "The blank only adds HfO₂ to HfO₂, which should shift nothing, yet its vacuum step lies 0.41 ± 0.05 V from that of the stack with no layer, for an unknown cause. So the zero of these shifts is unsure by about that much, and those from the blank were mostly more negative than the measured ones.", "threshold_shift_of_all_cells_V": {"mean": -0.447, "standard_error": 0.075, "cells": 128, "mean_from_the_stack_with_no_layer": -0.037}, "r2SCAN": {"vacuum_step_hafnia_less_silica_eV": -1.379, "slab_gap_eV": 3.409, "highest_filled_state_shares": {"O": 0.95, "Si": 0.02, "Hf": 0.0, "La": 0.02, "Nb": 0.01}, "lowest_empty_state_shares": {"O": 0.32, "Si": 0.0, "Hf": 0.04, "La": 0.01, "Nb": 0.63}, "threshold_shift_V": -0.431, "largest_force_left_eV_per_angstrom": 0.115, "dopants": {"La": {"effective_coordination_number": 5.22, "oxygen_bond_angstrom": 2.421, "share_of_its_oxygens_on_Si": 0.45, "share_of_its_oxygens_on_Hf": 0.41}, "Nb": {"effective_coordination_number": 4.64, "oxygen_bond_angstrom": 1.911, "share_of_its_oxygens_on_Si": 0.22, "share_of_its_oxygens_on_Hf": 0.44}}, "Si_O_Si_bridges": 40, "oxygens_on_one_Si": 16, "O_O_bonds": 0}, "structure_from_the_learned_potentials": {"cell_angstrom": [10.5, 10.5, 31.0], "elements": "O Si Si Si O O O Si O O O Si Si O Si O Si Si Si O Si O O Si O O O Si Si O O O O O Si O O Si O O Si O O O O Si O O Si O O O O Si O Si O O O Si Si O O Si O O O O O O O O Hf O O Hf O O O O Hf O O Hf Hf O Hf O O O Hf O Hf O O O O O Hf O Hf O O O Hf O O Hf O O Hf Hf O O Hf O O O O Hf Hf O O O O Hf O Hf O O Hf O O O Hf O O O Hf O Hf O O Hf La O La O Nb O O La O La O Nb O O Nb O O O O O O O O O O La O O La O O O Nb Nb O Nb", "tags": "111000111110010001101110010110011100010110000011001010110000011100100001212122111212211222111112212121112212111121222211221111222212112222221121111111111111111111111111111111111111", "positions_angstrom": [[3.619, 6.308, 14.168], [3.893, 4.262, 11.282], [6.356, 7.466, 9.051], [1.159, 3.825, 5.879], [6.919, 7.622, 5.895], [6.469, 1.469, 6.116], [9.916, 4.414, 9.92], [8.883, 3.867, 11.095], [7.883, 9.205, 13.36], [7.882, 0.04, 11.064], [3.32, 8.704, 11.062], [8.874, 3.632, 6.204], [10.361, 4.846, 8.38], [1.918, 4.318, 14.742], [3.841, 4.795, 5.683], [1.033, 4.197, 7.466], [7.846, 0.888, 6.794], [8.321, 1.08, 9.873], [4.27, 9.595, 10.044], [4.77, 3.497, 5.284], [6.453, 5.867, 11.508], [9.909, 1.022, 9.774], [1.042, 7.743, 12.062], [8.081, 8.376, 6.779], [1.217, 0.791, 8.116], [4.678, 9.076, 13.924], [1.856, 8.238, 7.297], [1.037, 6.815, 17.643], [0.504, 10.47, 9.292], [8.982, 2.022, 6.498], [10.392, 9.069, 8.748], [7.48, 4.63, 11.723], [5.466, 8.541, 9.799], [1.948, 9.971, 13.104], [2.26, 1.358, 7.013], [3.602, 4.779, 7.282], [3.718, 9.927, 8.506], [8.317, 0.101, 12.655], [2.317, 4.683, 5.091], [8.086, 2.587, 10.443], [0.829, 0.567, 13.525], [7.567, 8.204, 8.338], [1.594, 2.268, 5.864], [10.159, 4.002, 5.253], [4.715, 6.122, 5.361], [6.066, 3.047, 6.167], [4.913, 5.485, 11.257], [4.719, 0.385, 10.876], [0.318, 7.854, 7.772], [0.245, 6.421, 8.546], [1.333, 10.123, 10.612], [8.157, 9.908, 6.237], [9.204, 8.874, 15.698], [4.162, 3.597, 8.224], [7.493, 1.359, 13.279], [1.874, 9.048, 11.709], [7.372, 3.883, 5.643], [3.384, 2.216, 7.825], [7.768, 0.681, 8.379], [3.17, 9.232, 7.13], [5.41, 7.195, 6.371], [3.829, 3.797, 9.761], [7.031, 6.549, 10.188], [8.35, 8.145, 14.571], [5.585, 6.609, 7.886], [2.811, 0.039, 6.237], [4.387, 3.096, 12.338], [9.612, 7.793, 6.651], [8.996, 4.578, 7.527], [4.389, 8.449, 6.439], [5.712, 3.369, 7.739], [2.467, 4.558, 12.004], [4.252, 0.017, 25.481], [0.377, 5.516, 18.413], [5.725, 0.018, 24.096], [3.172, 10.406, 21.671], [2.96, 8.775, 25.853], [8.245, 7.017, 23.901], [9.534, 10.137, 19.944], [6.822, 0.115, 20.288], [3.038, 5.638, 16.047], [8.248, 3.518, 23.903], [4.417, 8.761, 22.097], [4.253, 3.518, 25.483], [6.837, 5.271, 24.387], [1.648, 0.033, 20.254], [0.607, 5.336, 20.575], [5.72, 7.019, 24.094], [0.154, 1.767, 25.904], [0.153, 8.769, 25.906], [0.681, 1.865, 20.365], [9.647, 8.81, 22.083], [8.543, 3.508, 21.796], [7.127, 1.845, 22.155], [1.88, 5.233, 22.24], [2.999, 0.019, 23.895], [5.4, 8.767, 25.909], [1.942, 1.77, 22.166], [9.505, 3.518, 25.484], [1.848, 8.798, 22.202], [1.586, 5.272, 24.382], [9.825, 3.652, 20.085], [3.655, 2.041, 14.558], [3.836, 3.901, 16.717], [1.59, 1.77, 24.38], [0.469, 7.021, 24.091], [4.601, 7.004, 20.225], [6.84, 1.768, 24.389], [4.471, 1.561, 21.582], [0.541, 1.898, 18.221], [5.807, 8.685, 20.555], [8.52, 7.028, 21.842], [5.725, 3.519, 24.097], [7.12, 5.192, 22.217], [1.589, 8.77, 24.379], [0.474, 0.02, 24.09], [0.151, 5.269, 25.906], [5.398, 5.269, 25.909], [9.67, 1.705, 21.735], [3.251, 3.516, 21.779], [9.502, 7.019, 25.483], [8.251, 0.012, 23.903], [7.118, 8.828, 22.211], [8.746, 0.782, 17.076], [3.957, 0.562, 16.783], [8.429, 10.484, 21.693], [2.997, 3.52, 23.899], [9.507, 0.016, 25.483], [8.211, 5.271, 25.857], [8.214, 1.77, 25.858], [0.508, 8.718, 20.532], [2.957, 5.274, 25.853], [6.119, 8.343, 18.208], [7.127, 7.036, 20.41], [6.838, 8.768, 24.387], [2.993, 7.028, 23.897], [0.472, 3.521, 24.091], [2.961, 1.771, 25.852], [4.25, 7.02, 25.482], [5.401, 1.768, 25.909], [3.251, 7.023, 21.808], [0.674, 0.818, 15.132], [8.211, 8.768, 25.859], [5.812, 5.356, 20.594], [5.148, 0.789, 13.044], [1.066, 6.441, 16.017], [3.86, 8.956, 17.835], [4.707, 7.003, 16.244], [10.214, 1.642, 16.598], [9.909, 0.273, 12.848], [2.691, 6.744, 17.771], [0.531, 6.032, 13.387], [6.158, 5.322, 18.502], [7.779, 3.642, 14.282], [6.872, 7.784, 15.31], [5.938, 1.964, 20.359], [9.661, 5.24, 22.06], [6.925, 5.073, 15.943], [5.175, 7.409, 14.254], [1.864, 3.549, 20.303], [9.436, 3.273, 16.066], [5.668, 1.971, 18.44], [4.368, 5.29, 22.072], [6.139, 2.269, 15.506], [4.732, 3.584, 20.323], [9.816, 7.016, 20.293], [6.322, 6.718, 12.881], [7.241, 3.486, 20.182], [8.996, 6.786, 13.98], [8.647, 9.041, 17.908], [9.646, 3.895, 12.525], [8.324, 6.696, 17.57], [8.728, 4.445, 18.137], [1.348, 1.988, 12.908], [1.832, 7.037, 20.376], [4.215, 9.868, 19.864], [2.654, 3.159, 13.509], [4.773, 2.21, 16.712], [0.546, 8.271, 18.212], [6.503, 6.507, 17.128]]}, "structure_after_r2SCAN": {"cell_angstrom": [10.5, 10.5, 31.0], "elements": "O Si Si Si O O O Si O O O Si Si O Si O Si Si Si O Si O O Si O O O Si Si O O O O O Si O O Si O O Si O O O O Si O O Si O O O O Si O Si O O O Si Si O O Si O O O O O O O O Hf O O Hf O O O O Hf O O Hf Hf O Hf O O O Hf O Hf O O O O O Hf O Hf O O O Hf O O Hf O O Hf Hf O O Hf O O O O Hf Hf O O O O Hf O Hf O O Hf O O O Hf O O O Hf O Hf O O Hf La O La O Nb O O La O La O Nb O O Nb O O O O O O O O O O La O O La O O O Nb Nb O Nb", "tags": "111000111110010001101110010110011100010110000011001010110000011100100001212122111212211222111112212121112212111121222211221111222212112222221121111111111111111111111111111111111111", "positions_angstrom": [[3.735, 6.214, 13.98], [3.962, 4.21, 11.273], [6.377, 7.441, 9.04], [1.159, 3.825, 5.879], [6.919, 7.622, 5.895], [6.469, 1.469, 6.116], [9.979, 4.373, 9.904], [8.956, 3.797, 11.051], [7.9, 9.103, 13.194], [7.876, -0.01, 10.986], [3.336, 8.539, 10.935], [8.874, 3.632, 6.204], [10.361, 4.846, 8.38], [1.988, 4.158, 14.635], [3.841, 4.795, 5.683], [1.033, 4.197, 7.466], [7.846, 0.888, 6.794], [8.347, 1.053, 9.846], [4.279, 9.533, 10.021], [4.77, 3.497, 5.284], [6.553, 5.812, 11.442], [9.939, 0.991, 9.808], [1.017, 7.604, 11.804], [8.081, 8.376, 6.779], [1.217, 0.791, 8.116], [4.723, 9.035, 13.874], [1.856, 8.238, 7.297], [1.177, 6.76, 17.335], [0.532, 10.455, 9.288], [8.982, 2.022, 6.498], [10.392, 9.069, 8.748], [7.596, 4.601, 11.689], [5.52, 8.525, 9.805], [1.984, 9.716, 13.023], [2.26, 1.358, 7.013], [3.602, 4.779, 7.282], [3.718, 9.927, 8.506], [8.4, -0.005, 12.544], [2.317, 4.683, 5.091], [8.105, 2.566, 10.388], [0.919, 0.385, 13.353], [7.567, 8.204, 8.338], [1.594, 2.268, 5.864], [10.159, 4.002, 5.253], [4.715, 6.122, 5.361], [6.066, 3.047, 6.167], [5.017, 5.398, 11.246], [4.678, 0.297, 10.908], [0.318, 7.854, 7.772], [0.245, 6.421, 8.546], [1.424, 10.081, 10.555], [8.157, 9.908, 6.237], [9.323, 8.84, 15.443], [4.162, 3.597, 8.224], [7.661, 1.272, 13.209], [1.898, 8.9, 11.574], [7.372, 3.883, 5.643], [3.384, 2.216, 7.825], [7.768, 0.681, 8.379], [3.17, 9.232, 7.13], [5.41, 7.195, 6.371], [3.843, 3.774, 9.754], [7.09, 6.473, 10.101], [8.443, 8.056, 14.373], [5.585, 6.609, 7.886], [2.811, 0.039, 6.237], [4.453, 3.022, 12.297], [9.612, 7.793, 6.651], [8.996, 4.578, 7.527], [4.389, 8.449, 6.439], [5.712, 3.369, 7.739], [2.522, 4.478, 11.966], [4.534, -0.086, 25.146], [0.56, 5.439, 18.091], [6.006, -0.085, 23.761], [3.419, 10.312, 21.346], [3.242, 8.672, 25.518], [8.526, 6.913, 23.567], [9.771, 10.045, 19.636], [7.084, 0.008, 19.953], [3.17, 5.508, 15.831], [8.53, 3.414, 23.568], [4.674, 8.664, 21.785], [4.534, 3.414, 25.149], [7.118, 5.167, 24.053], [1.892, -0.074, 19.929], [0.853, 5.234, 20.244], [6.001, 6.916, 23.759], [0.435, 1.664, 25.569], [0.435, 8.666, 25.572], [0.938, 1.773, 20.055], [9.907, 8.712, 21.766], [8.808, 3.4, 21.467], [7.384, 1.736, 21.835], [2.136, 5.137, 21.901], [3.281, -0.085, 23.56], [5.682, 8.663, 25.574], [2.203, 1.675, 21.832], [9.786, 3.414, 25.149], [2.107, 8.695, 21.87], [1.868, 5.169, 24.047], [10.085, 3.548, 19.776], [3.69, 1.918, 14.47], [3.974, 3.8, 16.534], [1.871, 1.666, 24.046], [0.75, 6.918, 23.756], [4.834, 6.914, 19.904], [7.121, 1.664, 24.054], [4.723, 1.465, 21.282], [0.832, 1.794, 17.943], [6.048, 8.598, 20.247], [8.776, 6.931, 21.51], [6.006, 3.416, 23.762], [7.384, 5.084, 21.885], [1.87, 8.667, 24.045], [0.755, -0.084, 23.756], [0.433, 5.166, 25.572], [5.68, 5.166, 25.575], [9.928, 1.6, 21.422], [3.504, 3.426, 21.448], [9.784, 6.915, 25.149], [8.532, -0.092, 23.568], [7.379, 8.73, 21.882], [8.929, 0.784, 16.876], [4.072, 0.45, 16.604], [8.682, 10.387, 21.371], [3.279, 3.417, 23.565], [9.789, -0.088, 25.148], [8.492, 5.167, 25.522], [8.495, 1.667, 25.524], [0.746, 8.624, 20.21], [3.239, 5.171, 25.518], [6.301, 8.266, 17.944], [7.369, 6.944, 20.094], [7.12, 8.665, 24.052], [3.274, 6.924, 23.563], [0.754, 3.417, 23.756], [3.242, 1.668, 25.518], [4.531, 6.917, 25.147], [5.683, 1.664, 25.575], [3.491, 6.935, 21.474], [0.808, 0.689, 14.945], [8.492, 8.664, 25.525], [6.047, 5.269, 20.304], [5.294, 0.724, 13.014], [1.205, 6.424, 15.711], [3.972, 8.862, 17.586], [4.852, 6.852, 16.056], [10.414, 1.603, 16.371], [9.998, 0.076, 12.686], [2.822, 6.649, 17.491], [0.632, 5.954, 13.246], [6.406, 5.198, 18.247], [7.916, 3.54, 14.137], [6.981, 7.714, 15.146], [6.183, 1.856, 20.057], [9.922, 5.139, 21.733], [7.088, 4.997, 15.72], [5.256, 7.36, 14.109], [2.131, 3.455, 19.964], [9.636, 3.246, 15.858], [5.85, 1.856, 18.17], [4.614, 5.208, 21.768], [6.205, 2.152, 15.258], [4.997, 3.496, 20.038], [10.055, 6.914, 19.973], [6.437, 6.734, 12.753], [7.501, 3.35, 19.857], [9.082, 6.696, 13.794], [8.788, 9.026, 17.645], [9.751, 3.754, 12.455], [8.509, 6.654, 17.278], [8.888, 4.404, 17.862], [1.462, 1.776, 12.686], [2.072, 6.946, 20.043], [4.458, 9.799, 19.576], [2.682, 2.993, 13.386], [4.87, 2.103, 16.491], [0.729, 8.215, 17.922], [6.678, 6.452, 16.908]]}, "run_times": ["melt and quench of 2 cells with the learned potential PET-MAD, 64 runs (180 atoms): 2,250 to 5,180 s each on 4 vCPUs (AMD EPYC, Intel Xeon).", "r²SCAN relaxation, 128 runs (180 atoms): 137 to 967 s each on 16 vCPUs (AMD EPYC, Intel Xeon).", "HSE06 single point, 4 runs (180 atoms): 591 to 1,078 s each on 16 vCPUs (AMD EPYC, Intel Xeon)."]}